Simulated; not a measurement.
{"formula": "KCd2MoF8", "space_group": "P2/m", "property": "a calculation that gave no result", "of": {"calculation": "magnetocrystalline anisotropy", "settings": {"functional": "r2SCAN", "self-consistent": false}}, "method": {"name": "magnetocrystalline anisotropy, for the crystal as relaxed in r²SCAN+U (U = 2.7 eV on Mo)", "program": "dft"}, "notes": ["The remaining notes are on the crystal's structure and ground state.", "The gap in r²SCAN+U may be too narrow, but a U on Mo or W can also open a gap in a crystal that is really a metal.", "r²SCAN+U can choose the wrong magnetic order, or give one to a crystal that really has none."], "caution": "The crystal's structure or ground state is in some doubt; see the notes after the results.", "structure": {"cell": {"a": 4.949, "b": 7.195, "c": 5.211, "beta": 90.16}, "sites": [["K", "1a", 0, 0, 0], ["Cd", "2l", 0.5, 0.2497, 0.5], ["Mo", "1b", 0, 0.5, 0], ["F", "2m", 0.4057, 0, 0.7288], ["F", "2n", 0.3262, 0.5, 0.7396], ["F", "4o", 0.1555, 0.2972, 0.2366]], "relaxed_in": "r²SCAN+U (U = 2.7 eV on Mo)", "starting_structure": "a calculated one from the Alexandria database"}, "ground_state": {"method": "r²SCAN+U", "program": "dft", "energy_above_hull_meV_per_atom": 59, "magnetic_order": "ferromagnetic", "kind_of_order_is_decided_in_this_method": false}, "notes_on_the_results": {"notes": ["The anisotropy is not settled, since second variation couldn't be solved, and self-consistent runs alone aren't made for an order of so low a symmetry. The finest k-mesh has 60 points, with a smearing of 0.05 eV.", "The remaining notes are on the crystal's structure and ground state.", "The magnetic order is undecided, since the lowest states are too close to rank with confidence.", "The gap depends on the order: in r²SCAN+U and on the same k-points, another state, with opposed spins and no net moment, has a gap that is 0.06 eV wider."]}, "run_times": {"this_calculation": ["r²SCAN single point with force-theorem magnetic anisotropy, stopped by an error (12 atoms, 60 k-points, spin-polarised): 23 s on 16 vCPUs (Intel Xeon).", "r²SCAN single point (12 atoms, 60 k-points, spin-polarised): 75 s on 4 vCPUs (Intel Xeon).", "pymatgen, Ewald sums of magnetic dipoles: 1 s on 4 vCPUs (Intel Xeon).", "Together these used 11 vCPU-minutes."]}}